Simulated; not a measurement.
{"formula": "MgRu6Ga5", "space_group": "Immm", "property": "relaxed structure and formation energy", "method": {"name": "r²SCAN", "program": "dft", "known_error": "On alloys and other crystals with few anions or none in our tests, it missed measured formation enthalpies by 0.05 eV per atom and volumes by 1.5% on average. Its competing phases and elements may have used any of our builds. Put on one zero, their energies agreed within 0.13 meV per atom in nine of ten, but about one magnetic run in fifty ended in another state."}, "notes": ["A learned potential took the relaxation's first steps, and DFT finished it. No distortion of lower symmetry was looked for, except any that an order of spins or orbitals brings, so the crystal may be unstable against one.", "The hull is built from a list of measured and predicted phases of these elements, in the same method. Most of those were relaxed by a learned potential and then loosely by DFT, which in a few left the potential's cell as it was.", "In our tests the cohesive energies of 22 transition metals missed by 0.4 eV per atom on average, and a compound carries its elements' errors in proportion.", "The states at the Fermi level are averaged over about 0.1 eV.", "A label such as Ru1 counts that element's sites, in the structure's order.", "The formation energy is relative to hcp Mg, hcp Ru and α-Ga.", "Our list of phases has no other structure of this formula, so none was compared.", "The calculation leaves out spin–orbit coupling, which is strong on Ru, and can change or remove the moments, and with them the order and any gap."], "caution": "Some of these results are doubtful; see the notes after them.", "structure": {"cell": {"a": 4.264, "b": 6.05, "c": 12.788}, "sites": [["Mg", "2a", 0, 0, 0], ["Ru", "4h", 0, 0.2353, 0.5], ["Ru", "8l", 0, 0.2587, 0.1733], ["Ga", "2d", 0.5, 0, 0.5], ["Ga", "4i", 0, 0, 0.3323], ["Ga", "4j", 0.5, 0, 0.1571]], "relaxed_in": "r²SCAN", "before_relaxation": {"source": "a calculated one from the Alexandria database", "space_group": "Immm", "cell": {"a": 4.303, "b": 6.095, "c": 12.926}, "sites": [["Mg", "2a", 0, 0, 0], ["Ru", "4h", 0, 0.2357, 0.5], ["Ru", "8l", 0, 0.258, 0.1727], ["Ga", "2d", 0.5, 0, 0.5], ["Ga", "4i", 0, 0, 0.3321], ["Ga", "4j", 0.5, 0, 0.1576]]}}, "values": {"formation_energy_eV_per_atom": -0.274, "energy_above_hull_meV_per_atom": 25, "cohesive_energy_eV_per_atom": 4.75, "band_gap_eV": 0.0, "states_at_fermi_level_per_eV_per_atom": 0.79, "unenhanced_sommerfeld_coefficient_mJ_per_K2_per_mol_of_atoms": 1.85, "density_g_per_cm3": 9.86, "volume_Å3_per_atom": 13.74, "magnetic_order": "ferromagnetic", "kind_of_order_is_decided_in_this_method": false, "net_moment_μB_per_formula_unit": 2.37, "dimensions_of_bonding": 3, "is_polar": false, "nearest_neighbours_Å": {"Ru–Ga": 2.56, "Mg–Ru": 2.67}, "neighbours": {"Mg": "8 Ru (4 at 2.67 and 4 at 2.71 Å) and 6 Ga (4 at 2.93 and 2 at 3.02 Å)", "Ru1": "6 Ga (2 at 2.56 and 4 at 2.57 Å), 2 Mg at 2.67 Å and 6 Ru (1 at 2.85, 4 at 3.08 and 1 at 3.20 Å)", "Ru2": "7 Ga at 2.57 to 2.65 Å, 1 Mg at 2.71 Å and 6 Ru at 2.90 to 3.13 Å", "Ga1": "8 Ru (4 at 2.56 and 4 at 2.65 Å), 4 Ga at 3.02 Å and 2 Mg at 3.02 Å", "Ga2": "8 Ru (4 at 2.57 and 4 at 2.58 Å) and 6 Ga (2 at 3.02, 2 at 3.03 and 2 at 3.09 Å)", "Ga3": "8 Ru (2 at 2.57, 2 at 2.61 and 4 at 2.65 Å), 2 Mg at 2.93 Å and 4 Ga (2 at 3.03 and 2 at 3.09 Å)"}, "lowest_mixture_of_other_formulas": [{"formula": "MgRu2Ga2", "space_group": "P4/mbm", "share_of_atoms": 0.417, "formation_energy_eV_per_atom": -0.324, "structure_is_from": "OQMD"}, {"formula": "RuGa2", "space_group": "Fddd", "share_of_atoms": 0.375, "formation_energy_eV_per_atom": -0.439, "structure_is_from": "the Materials Project"}, {"formula": "Ru", "share_of_atoms": 0.208}], "energy_above_that_mixture_meV_per_atom": 25}, "notes_on_the_results": {"notes": ["The magnetic order is undecided, since the lowest states are too close to rank with confidence. DFT often gives a metal weak moments that the real one lacks, so this one's may not be real."]}, "run_times": {"relaxation_and_ground_state": ["The learned potential PET-MAD, first guess at the structure, which DFT may not use (12 atoms): 15 s on 4 vCPUs (AMD EPYC).", "r²SCAN single point, 9 runs (12 atoms): from 12 s (192 k-points, light settings) to 33 s (192 k-points, spin-polarised, light settings) on 4 vCPUs (AMD EPYC), summing to 3.4 min.", "r²SCAN single point, 18 runs (spin-polarised): from 10 s to 23 s (both of those: 12 atoms, 192 k-points, light settings) on 16 vCPUs (AMD EPYC), summing to 5.2 min.", "r²SCAN relaxation, 2 runs (12 atoms, 5 steps): 19 s (540 k-points) and 22 s (240 k-points, spin-polarised) on 16 vCPUs (AMD EPYC).", "r²SCAN single point, 2 runs (12 atoms, 192 k-points, spin-polarised, light settings): 2.0 min each on 4 vCPUs (AMD EPYC).", "r²SCAN single point, 2 runs (12 atoms, 192 k-points, spin-polarised, light settings): 53 to 54 s each on 16 vCPUs (AMD EPYC).", "r²SCAN single point with band energies (12 atoms, 540 k-points, bands at 210 k-points, spin-polarised): 33 s on 16 vCPUs (AMD EPYC).", "Together these used 2.7 vCPU-hours."]}}